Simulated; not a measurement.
{"formula": "SrCa5Te6", "space_group": "C2/m", "property": "large polarons", "method": {"name": "r²SCAN+rVV10, by Fröhlich's model and Feynman's solution of it, from the band masses, the Born charges and the vibrations at Γ, with the response to a field in r²SCAN", "program": "dft", "known_error": "In our tests on six simple semiconductors and halides, the electrons' coupling lay within 20% of the value that follows from measurements in five (listed by Devreese, arXiv:cond-mat/0004497) and was half of it in CuCl (whose measured phonon we took from memory), and holes, edges of d or f bands and compounds of Pb, Bi or Po weren't tested."}, "notes": ["Spin–orbit coupling is left out. Where an edge is made of the levels of Te, other than s levels, it can change that carrier's mass severalfold, and the other values change with the mass.", "Masses are in electron masses, at the polar phonons' energy from each band edge, and α is the Fröhlich coupling. The model leaves out short-range forces, which can trap a carrier whatever its α.", "Here k is in the reciprocal vectors of the cell that is given.", "The remaining notes are on the crystal's structure and ground state.", "The gap in r²SCAN+rVV10 is typically 20 to 30% too narrow, by our tests.", "With spin–orbit coupling a gap in r²SCAN+rVV10 is usually too narrow, so it needn't be nearer the real one than the gap without."], "caution": "Some of these results are doubtful; see the notes after them.", "values": {"electron_frohlich_coupling": null, "electron_polaron_binding_meV": null, "electron_polaron_mass_m_e": null, "hole_frohlich_coupling": 1.29, "hole_polaron_binding_meV": 35, "hole_polaron_mass_m_e": 0.71, "mean_longitudinal_polar_phonon_meV": 26}, "structure": {"cell": {"a": 7.842, "b": 13.582, "c": 7.838, "beta": 109.48}, "sites": [["Sr", "2a", 0, 0, 0], ["Ca", "2d", 0, 0.5, 0.5], ["Ca", "4g", 0, 0.3328, 0], ["Ca", "4h", 0, 0.165, 0.5], ["Te", "4i", 0.2559, 0, 0.746], ["Te", "8j", 0.2447, 0.3297, 0.7456]], "relaxed_in": "r²SCAN+rVV10", "starting_structure": "a calculated one from the Alexandria database"}, "ground_state": {"method": "r²SCAN+rVV10", "program": "dft", "energy_above_hull_meV_per_atom": 6, "magnetic_order": "none"}, "notes_on_the_results": {"notes": ["ε∞ is 5.84 and ε₀ is 11.1, and 1/ε∞ − 1/ε₀, as a mean over directions, is 0.0816. The longitudinal polar modes that screen most lie at about 27 meV.", "Electrons, at the zone-boundary point k = (0, 1, 0): the conductivity mass is 0.36, and α uses ⟨√m⟩² = 0.40. Summed over the polar modes, α is 1.18, and with a mean phonon of 26 meV the length √(ħ/2mω) is 19.0 Å. The polaron is bound by 31.4 meV, and its mass is 0.45. With the band's anisotropy, the coupling is taken to add to the polaron's mass as α = 1.35 would in a round band. By direction and band, the masses run from about 0.26 to 1.3 or more, so one mass stands for them only roughly. None of these numbers for the electrons counts as a value, since in r²SCAN+rVV10 another valley at a point near k = (0.5, 0.5, −0.5), or a flat stretch of the band, lies within 0.05 eV of their edge, and the model leaves that out.", "Holes, at Γ: the conductivity mass is 0.56, and α uses ⟨√m⟩² = 0.48, over 3 bands. Summed over the polar modes, α is 1.29, and with a mean phonon of 26 meV the length √(ħ/2mω) is 17.3 Å. The polaron is bound by 34.6 meV, and its mass is 0.71. By direction and band, the masses run from about 0.18 to 0.74 or more, so one mass stands for them only roughly."]}, "run_times": {"this_property": ["r²SCAN+rVV10 finite-difference Γ-point phonons with their ground state (12 atoms, 36 k-points): 84 s on 16 vCPUs (AMD EPYC).", "r²SCAN DFPT permittivity and Born charges with their ground state (12 atoms, 36 k-points, further k-points of its own for the field's response): 39 s on 16 vCPUs (AMD EPYC).", "r²SCAN+rVV10 single point with band energies, 2 runs (12 atoms, 3×3×3 k-mesh, bands at 105 k-points): 21 to 22 s each on 16 vCPUs (AMD EPYC).", "r²SCAN+rVV10 single point with band energies, 2 runs (12 atoms, 3×3×3 k-mesh, bands at 22 k-points): 21 to 25 s each on 4 vCPUs (AMD EPYC).", "Together these used 47 vCPU-minutes."]}}